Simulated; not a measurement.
{"formula": "C16H19NO2", "space_group": "P2_1", "property": "effective masses", "method": {"name": "r²SCAN+rVV10 without spin–orbit coupling or phonons, as the bare bands' conductivity masses, averaged over each edge's carriers at 300 K", "program": "The DFT code and BoltzTraP2 26.3.1"}, "notes": ["A carrier's mass is the harmonic mean over directions.", "The distance to the next band is the least at one k-point, among the states within 0.1 eV of the edge.", "A density-of-states mass gives the effective density of states at 300 K, and can lie under the conductivity mass where a band isn't parabolic.", "Values are capped at 50 mₑ. A heavier mass is only rough, and the interpolation's noise can make it far too light.", "Coordinates of k are in the reciprocal axes of the conventional cell.", "The remaining notes are on the crystal's structure and ground state.", "In a crystal of molecules, the gap in r²SCAN+rVV10 was typically 35 to 45% narrower than by G₀W₀ in our tests."], "values": {"electron_mass_mₑ": 4.5, "electron_masses_by_direction_mₑ": {"along b": 2.4, "at 7° from a": 4.7, "at 7° from the normal to the ab plane": 24}, "electron_density_of_states_mass_mₑ": 4.7, "effective_density_of_conduction_states_at_300_K_per_cm3": 2.5e+20, "conduction_bottom_at": "zone-boundary point k = (0, 0, 0.5)", "distance_to_the_next_conduction_band_eV": 0.05, "hole_mass_mₑ": "over 50", "hole_masses_by_direction_mₑ": {"along b": 28, "at 4° from [10−1]": "over 50", "at 3° from [101]": "over 50"}, "hole_density_of_states_mass_mₑ": 16, "effective_density_of_valence_states_at_300_K_per_cm3": 1.7e+21, "valence_top_at": "near k = (0.2, 0, −0.36)", "distance_to_the_next_valence_band_eV": 0.0}, "structure": {"cell": {"a": 11.228, "b": 5.704, "c": 11.412, "beta": 117.45}, "sites": [["C", "2a", 0.0179, 0.0199, 0.1815], ["C", "2a", 0.0032, 0.3035, 0.881], ["C", "2a", 0.0681, 0.5961, 0.7693], ["C", "2a", 0.1092, 0.1627, 0.8923], ["C", "2a", 0.17, 0.5, 0.4566], ["C", "2a", 0.1764, 0.4589, 0.7832], ["C", "2a", 0.195, 0.2394, 0.8432], ["C", "2a", 0.215, 0.2956, 0.5528], ["C", "2a", 0.2725, 0.5483, 0.4311], ["C", "2a", 0.2809, 0.5583, 0.7483], ["C", "2a", 0.3012, 0.1578, 0.5052], ["C", "2a", 0.31, 0.5108, 0.1428], ["C", "2a", 0.3834, 0.3758, 0.5084], ["C", "2a", 0.4001, 0.6418, 0.8758], ["C", "2a", 0.4341, 0.4537, 0.6564], ["C", "2a", 0.4309, 0.8455, 0.2539], ["H", "2a", 0.063, 0.7449, 0.0797], ["H", "2a", 0.0525, 0.7666, 0.7222], ["H", "2a", 0.0791, 0.6024, 0.4256], ["H", "2a", 0.101, 0.129, 0.191], ["H", "2a", 0.1262, -0.0056, 0.9416], ["H", "2a", 0.1385, 0.2007, 0.5668], ["H", "2a", 0.2445, 0.0887, 0.4059], ["H", "2a", 0.2377, 0.7131, 0.6841], ["H", "2a", 0.2495, 0.5088, 0.1949], ["H", "2a", 0.2815, 0.6973, 0.3771], ["H", "2a", 0.2566, 0.6032, 0.0493], ["H", "2a", 0.2792, 0.1327, 0.853], ["H", "2a", 0.333, 0.3328, 0.1271], ["H", "2a", 0.3592, 0.0206, 0.5744], ["H", "2a", 0.3647, 0.7601, 0.9283], ["H", "2a", 0.4508, 0.6436, 0.664], ["H", "2a", 0.4628, 0.3572, 0.4793], ["H", "2a", 0.4489, 0.4926, 0.9402], ["H", "2a", 0.4735, 0.737, 0.8566], ["O", "2a", 0.3258, 0.9504, 0.2185], ["O", "2a", 0.4377, 0.622, 0.223], ["N", "2a", 0.3237, 0.3812, 0.6831]], "relaxed_in": "r²SCAN+rVV10", "starting_structure": "a measured one from the Crystallography Open Database"}, "ground_state": {"method": "r²SCAN+rVV10", "program": "dft", "energy_above_hull_meV_per_atom": 192, "magnetic_order": "none"}, "notes_on_the_results": {"notes": ["The valence band comes within 0.02 eV of its top at the zone-boundary point k = (0, 0, 0.5) too.", "Holes, whose edge lies at a point near k = (0.2, 0, −0.36): 27.9 mₑ along b, 66 at 4° from [10−1] and 140 at 3° from [101], with a harmonic mean of 52. Their band comes within 0.02 eV of that edge at the zone-boundary point k = (0, 0, 0.5), where the gap counts as direct. Their density-of-states mass, with all bands and valleys, is 16.4 mₑ. At the edge's own wavevector, the next band lies 0.04 eV lower. Among the states within 0.1 eV of the edge, that vertical distance falls to zero.", "The remaining notes are on the crystal's structure and ground state.", "Its volume ends 5% smaller than in the measured structure from which it began. The calculation leaves out thermal and zero-point expansion."], "on_the_method": {"known_error": "We have no test on crystals of molecules or on bands as narrow as its electrons' and holes', whose masses depend strongly on the functional, and whose real carriers often hop as small polarons."}}, "run_times": {"this_property": ["r²SCAN+rVV10 single point with band energies, 5 runs (76 atoms, 16 k-points): from 10 s (bands at 2 k-points) to 99 s (bands at 320 k-points) on 16 vCPUs (AMD EPYC), summing to 4.2 min.", "BoltzTraP2, band interpolation and Boltzmann transport (76 atoms, 8 bands, 143 irreducible k-points): 4 s on 4 vCPUs (AMD EPYC).", "Together these used 67 vCPU-minutes."]}}